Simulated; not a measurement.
{"formula": "YCoGa2", "space_group": "Pnma", "property": "electric field gradients and quadrupole couplings", "method": {"name": "r²SCAN", "program": "dft", "known_error": "In our tests on 74 crystals, none a known magnet or with a U, 83 quadrupole couplings lay typically 10% from the measured ones, but small ones can be far off, and in four salts with nearly degenerate d orbitals Fe's Mössbauer splittings were mostly 1.6 to 3 times too large."}, "notes": ["The gradients are for atoms at rest. Vzz is the tensor's principal value of largest size. A coupling is the size of eQVzz/h, for the isotope's tabulated quadrupole moment Q (Stone, IAEA, INDC(NDS)-0833, 2021).", "The gradients are those of the magnetic state, whose order, uneven filling of the orbitals or slight distortion can give a site a gradient or an asymmetry that the structure's symmetry forbids. Where it makes a site's atoms differ, the largest is given. An NQR line leaves out the hyperfine field of that order, which would split it.", "The remaining notes are on the crystal's structure and ground state.", "r²SCAN puts the magnetic metals Cr, Fe and Co too low in energy beside many of their compounds, so one that has been made can seem unstable, most of all where that element is among its competing phases."], "caution": "Some of these results are doubtful; see the notes after them.", "structure": {"cell": {"a": 7.455, "b": 6.601, "c": 5.558}, "sites": [["Y", "4c", 0.0373, 0.25, 0.1141], ["Co", "4c", 0.3787, 0.25, 0.8632], ["Ga", "8d", 0.1698, 0.0565, 0.603]], "relaxed_in": "r²SCAN", "starting_structure": "a calculated one from the Alexandria database"}, "values": {"sites": {"Y": {"Vzz_1e21_V_per_m2": -6.41, "asymmetry": 0.99}, "Co": {"Vzz_1e21_V_per_m2": -1.81, "asymmetry": 0.91, "isotope": "59Co", "quadrupole_coupling_size_MHz": 18.3, "highest_NQR_line_MHz": 3.58}, "Ga": {"Vzz_1e21_V_per_m2": 7.03, "asymmetry": 0.68, "Vzz_axis": "at 80° to its shortest bond (to Co)", "isotope": "69Ga", "quadrupole_coupling_size_MHz": 29.1, "highest_NQR_line_MHz": 15.6}}}, "ground_state": {"method": "r²SCAN", "program": "dft", "energy_above_hull_meV_per_atom": 94, "magnetic_order": "antiferromagnetic"}, "notes_on_the_results": {"notes": ["By Löwdin's projections, Ga's p orbital along the axis of Vzz holds 0.74 electrons, and the two across it 0.83 each on average. These counts move charge from anions to cations, so they compare only between sites with like neighbours, and to about 0.03 electron. In our tests an imbalance of under 0.2 electron followed the gradient poorly.", "At Y and Co, a coarser mesh of k-points may change the gradient by up to a quarter, or by 0.04 × 10²¹ V/m² where it is small.", "Where the asymmetry is near 1, Vzz's sign and axis say little.", "The remaining notes are on the crystal's structure and ground state.", "Another structure of this formula, one built by analogy with a form of GdCoGa₂, in space group Cmmm, lies 59 meV per atom below the crystal.", "Only some starts reach its moments, and DFT often gives such a metal moments that the real one lacks, so this one's may not be real."]}, "run_times": {"this_property": ["r²SCAN single point with electric field gradients, 2 runs (16 atoms, spin-polarised): 1.9 min (672 k-points) and 5.5 min (336 k-points) on 16 vCPUs.", "r²SCAN single point (16 atoms, 336 k-points, spin-polarised): 3.9 min on 16 vCPUs (Intel Xeon).", "Together these used 3.0 vCPU-hours."]}}